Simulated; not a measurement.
{"formula": "Sr5Cd4In", "space_group": "P4/mmm", "property": "Bader charges", "method": {"name": "r²SCAN, with Bader's analysis of the density", "program": "our DFT code", "known_error": "In our tests on over 100 crystals, our DFT code's and VASP's mean charges of an element differed by 0.01 e in the median, and by about 0.3 e at most, in perchlorates, where our DFT code's match a calculation with all the electrons."}, "notes": ["A Bader charge is not an oxidation state: in a salt it's usually smaller, and in an alloy it also counts how the atoms share the space.", "Our own script averages the atoms' charges, and gives any maximum of the density on a bond between two like atoms of a non-metal or metalloid to those atoms.", "Electrons between the atoms, as in an electride, count as an atom's unless the density has a maximum there."], "structure": {"cell": {"a": 4.036, "c": 20.304}, "sites": [["Sr", "1a", 0, 0, 0], ["Sr", "2g", 0, 0, 0.2], ["Sr", "2g", 0, 0, 0.3995], ["Cd", "2h", 0.5, 0.5, 0.0989], ["Cd", "2h", 0.5, 0.5, 0.3002], ["In", "1d", 0.5, 0.5, 0.5]], "relaxed_in": "r²SCAN", "starting_structure": "a calculated one, made by putting other elements into a structure from the Materials Project or the Crystallography Open Database and relaxing it with the learned potential PET-OMat"}, "values": {"mean_charges_e": {"Sr": 1.26, "Cd": -1.24, "In": -1.36}, "mean_basin_volumes_Å3": {"Sr": 22.5, "Cd": 43.1, "In": 45.5}}, "ground_state": {"method": "r²SCAN", "program": "our DFT code", "energy_above_hull_meV_per_atom": 5, "magnetic_order": "none"}, "run_times": {"this_property": ["Our DFT code, r²SCAN single point with Bader charges (10 atoms, 288 k-points): 43 s on 4 vCPUs (Intel Xeon)."]}}